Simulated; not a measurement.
{"series": "Ions by the loss of NHMe from AlClₙ(NHMe), in the gas", "what_changes": "the number of Cl ligands, n", "about": "These values are gathered from the members' own records, and the series may have further members that aren't given here. A pair of members is compared in the methods that have both. The methods disagree on it if two put it in opposite orders, each by more than any stated margin, and it's otherwise too close to tell if one is within that margin. Signs are counted likewise. A percentage is null where the mean size is within the margin. Agreement between methods doesn't show that they're right.", "quantities": [{"quantity": "the threshold at 0 K of dissociative attachment, with the electron on what is lost, in eV", "methods_and_checks": ["A threshold is the least energy that an electron has to bring for the parts at rest, with no barrier or resonance calculated, and a negative one means that the step gives out energy. Single points in PySCF, in a triple-zeta basis with diffuse functions (quadruple zeta for CCSD(T)), on ωB97X-D3(BJ) structures, with a shared spin–orbit shift and, unless the value is vertical, zero-point energy. A member may never have been made. Each ion has the lowest form that any start reached. Other isomers weren't searched for, and may lie lower. Thresholds of attachment aren't checked against measurements."], "members": [{"member": "e⁻ + AlCl(NHMe) → AlCl + NHMe⁻", "ωB97M-V": 1.58, "PBE0-D3(BJ)": 1.92, "r²SCAN-D4": 2.05, "B2GP-PLYP-D3(BJ)": 1.85, "CCSD(T)": 1.74}, {"member": "e⁻ + AlCl2(NHMe) → AlCl2 + NHMe⁻", "ωB97M-V": 3.93, "PBE0-D3(BJ)": 3.77, "r²SCAN-D4": 3.72, "B2GP-PLYP-D3(BJ)": 3.89, "CCSD(T)": 3.89}], "agreement": {"margin": 0.05, "all methods": {"on_each_member's_sign": {"agree": 2, "disagree": 0}, "on_each_pair's_order": {"agree": 1, "disagree": 0}}, "PBE0-D3(BJ) against ωB97M-V": {"on_each_member's_sign": {"agree": 2, "disagree": 0}, "on_each_pair's_order": {"agree": 1, "disagree": 0}, "mean_difference": 0.09, "mean_absolute_difference_as_percent_of_the_mean_size": 9.1, "mean_absolute_difference_in_changes_between_members_as_percent_of_their_mean_size": 21.3}, "r²SCAN-D4 against ωB97M-V": {"on_each_member's_sign": {"agree": 2, "disagree": 0}, "on_each_pair's_order": {"agree": 1, "disagree": 0}, "mean_difference": 0.13, "mean_absolute_difference_as_percent_of_the_mean_size": 12.3, "mean_absolute_difference_in_changes_between_members_as_percent_of_their_mean_size": 28.9}, "B2GP-PLYP-D3(BJ) against ωB97M-V": {"on_each_member's_sign": {"agree": 2, "disagree": 0}, "on_each_pair's_order": {"agree": 1, "disagree": 0}, "mean_difference": 0.115, "mean_absolute_difference_as_percent_of_the_mean_size": 5.6, "mean_absolute_difference_in_changes_between_members_as_percent_of_their_mean_size": 13.2}, "CCSD(T) against ωB97M-V": {"on_each_member's_sign": {"agree": 2, "disagree": 0}, "on_each_pair's_order": {"agree": 1, "disagree": 0}, "mean_difference": 0.06, "mean_absolute_difference_as_percent_of_the_mean_size": 3.6, "mean_absolute_difference_in_changes_between_members_as_percent_of_their_mean_size": 8.5}}}, {"quantity": "the threshold at 0 K of dissociative ionisation, in eV", "methods_and_checks": ["A threshold is the least energy that an electron has to bring for the parts at rest, with no barrier or resonance calculated, and a negative one means that the step gives out energy. Single points in PySCF, in a triple-zeta basis with diffuse functions (quadruple zeta for CCSD(T)), on ωB97X-D3(BJ) structures, with a shared spin–orbit shift and, unless the value is vertical, zero-point energy. A member may never have been made. Each ion has the lowest form that any start reached. Other isomers weren't searched for, and may lie lower. The check that follows covers only the members that are marked as within it. On 16 measured thresholds of dissociative ionisation (of halomethanes, three hydrides and three carbonyls), ωB97M-V is off by a mean of 0.25 eV (2.1%), which passes the limit of 3% that was set beforehand, as do its trends."], "members": [{"member": "e⁻ + AlCl(NHMe) → AlCl⁺ + NHMe + 2 e⁻", "ωB97M-V": 11.26, "PBE0-D3(BJ)": 11.33, "r²SCAN-D4": 11.28, "B2GP-PLYP-D3(BJ)": 11.34, "CCSD(T)": 11.43}, {"member": "e⁻ + AlCl2(NHMe) → AlCl2⁺ + NHMe + 2 e⁻", "ωB97M-V": 12.05, "PBE0-D3(BJ)": 11.98, "r²SCAN-D4": 11.93, "B2GP-PLYP-D3(BJ)": 12.07, "CCSD(T)": 12.14}], "agreement": {"margin": 0.05, "all methods": {"on_each_member's_sign": {"agree": 2, "disagree": 0}, "on_each_pair's_order": {"agree": 1, "disagree": 0}}, "PBE0-D3(BJ) against ωB97M-V": {"on_each_member's_sign": {"agree": 2, "disagree": 0}, "on_each_pair's_order": {"agree": 1, "disagree": 0}, "mean_difference": 0.0, "mean_absolute_difference_as_percent_of_the_mean_size": 0.6, "mean_absolute_difference_in_changes_between_members_as_percent_of_their_mean_size": 17.7}, "r²SCAN-D4 against ωB97M-V": {"on_each_member's_sign": {"agree": 2, "disagree": 0}, "on_each_pair's_order": {"agree": 1, "disagree": 0}, "mean_difference": -0.05, "mean_absolute_difference_as_percent_of_the_mean_size": 0.6, "mean_absolute_difference_in_changes_between_members_as_percent_of_their_mean_size": 17.7}, "B2GP-PLYP-D3(BJ) against ωB97M-V": {"on_each_member's_sign": {"agree": 2, "disagree": 0}, "on_each_pair's_order": {"agree": 1, "disagree": 0}, "mean_difference": 0.05, "mean_absolute_difference_as_percent_of_the_mean_size": 0.4, "mean_absolute_difference_in_changes_between_members_as_percent_of_their_mean_size": 7.6}, "CCSD(T) against ωB97M-V": {"on_each_member's_sign": {"agree": 2, "disagree": 0}, "on_each_pair's_order": {"agree": 1, "disagree": 0}, "mean_difference": 0.13, "mean_absolute_difference_as_percent_of_the_mean_size": 1.1, "mean_absolute_difference_in_changes_between_members_as_percent_of_their_mean_size": 10.1}}}, {"quantity": "the threshold at 0 K of dissociative attachment, with the electron on what remains, in eV", "methods_and_checks": ["A threshold is the least energy that an electron has to bring for the parts at rest, with no barrier or resonance calculated, and a negative one means that the step gives out energy. Single points in PySCF, in a triple-zeta basis with diffuse functions (quadruple zeta for CCSD(T)), on ωB97X-D3(BJ) structures, with a shared spin–orbit shift and, unless the value is vertical, zero-point energy. A member may never have been made. Each ion has the lowest form that any start reached. Other isomers weren't searched for, and may lie lower. Thresholds of attachment aren't checked against measurements."], "members": [{"member": "e⁻ + AlCl(NHMe) → AlCl⁻ + NHMe", "ωB97M-V": 1.96, "PBE0-D3(BJ)": 1.92, "r²SCAN-D4": 1.98, "B2GP-PLYP-D3(BJ)": 2.12, "CCSD(T)": 2.04}, {"member": "e⁻ + AlCl2(NHMe) → AlCl2⁻ + NHMe", "ωB97M-V": 1.89, "PBE0-D3(BJ)": 1.82, "r²SCAN-D4": 1.88, "B2GP-PLYP-D3(BJ)": 2.01, "CCSD(T)": 1.98}], "agreement": {"margin": 0.05, "all methods": {"on_each_member's_sign": {"agree": 2, "disagree": 0}, "on_each_pair's_order": {"agree": 1, "disagree": 0}}, "PBE0-D3(BJ) against ωB97M-V": {"on_each_member's_sign": {"agree": 2, "disagree": 0}, "on_each_pair's_order": {"agree": 1, "disagree": 0}, "mean_difference": -0.055, "mean_absolute_difference_as_percent_of_the_mean_size": 2.9, "mean_absolute_difference_in_changes_between_members_as_percent_of_their_mean_size": 42.9}, "r²SCAN-D4 against ωB97M-V": {"on_each_member's_sign": {"agree": 2, "disagree": 0}, "on_each_pair's_order": {"agree": 1, "disagree": 0}, "mean_difference": 0.005, "mean_absolute_difference_as_percent_of_the_mean_size": 0.8, "mean_absolute_difference_in_changes_between_members_as_percent_of_their_mean_size": 42.9}, "B2GP-PLYP-D3(BJ) against ωB97M-V": {"on_each_member's_sign": {"agree": 2, "disagree": 0}, "on_each_pair's_order": {"agree": 1, "disagree": 0}, "mean_difference": 0.14, "mean_absolute_difference_as_percent_of_the_mean_size": 7.3, "mean_absolute_difference_in_changes_between_members_as_percent_of_their_mean_size": 57.1}, "CCSD(T) against ωB97M-V": {"on_each_member's_sign": {"agree": 2, "disagree": 0}, "on_each_pair's_order": {"agree": 1, "disagree": 0}, "mean_difference": 0.085, "mean_absolute_difference_as_percent_of_the_mean_size": 4.4, "mean_absolute_difference_in_changes_between_members_as_percent_of_their_mean_size": 14.3}}}]}